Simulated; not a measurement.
{"formula": "HgZnNiF6", "space_group": "P-31c", "property": "Bader charges", "method": {"name": "r²SCAN+U (U = 2.4 eV on Ni), with Bader's analysis of the density", "program": "our DFT code", "known_error": "In our tests on over 100 crystals, our DFT code's and VASP's mean charges of an element differed by 0.01 e in the median, and by about 0.3 e at most, in perchlorates, where our DFT code's match a calculation with all the electrons."}, "notes": ["A Bader charge is not an oxidation state: in a salt it's usually smaller, and in an alloy it also counts how the atoms share the space.", "Our own script averages the atoms' charges, and gives any maximum of the density on a bond between two like atoms of a non-metal or metalloid to those atoms.", "The values leave out spin–orbit coupling.", "The remaining notes are on the crystal's structure and ground state.", "In our tests on five chlorides and bromides, the gap in r²SCAN with a U was up to 1.5 eV too narrow. We have tested no fluoride, whose gap may be several eV too narrow.", "r²SCAN+U can choose the wrong magnetic order, or give one to a crystal that really has none."], "caution": "The crystal's structure or ground state is in some doubt; see the notes after the results.", "values": {"mean_charges_e": {"Hg": 1.39, "Zn": 1.52, "Ni": 1.49, "F": -0.73}, "mean_basin_volumes_Å3": {"Hg": 18.3, "Zn": 8.5, "Ni": 8.7, "F": 13.6}}, "structure": {"cell": {"a": 5.277, "c": 9.729}, "sites": [["Hg", "2b", 0, 0, 0], ["Zn", "2c", "1/3", "2/3", 0.25], ["Ni", "2d", "2/3", "1/3", 0.25], ["F", "12i", 0.0032, 0.3599, 0.6384]], "relaxed_in": "r²SCAN+U (U = 2.4 eV on Ni)", "starting_structure": "a calculated one from the Alexandria database"}, "ground_state": {"method": "r²SCAN+U", "program": "our DFT code", "energy_above_hull_meV_per_atom": 22, "magnetic_order": "antiferromagnetic", "kind_of_order_is_decided_in_this_method": false}, "notes_on_the_results": {"notes": ["The remaining notes are on the crystal's structure and ground state.", "The magnetic order is undecided, since the lowest states are too close to rank with confidence.", "The gap depends on the order: in r²SCAN+U and on the same k-points, another state, with a net moment of 2.0 μB per formula unit, has a gap that is 0.05 eV narrower."]}, "run_times": {"this_property": ["Our DFT code, r²SCAN+U single point with Bader charges (18 atoms, 196 k-points, spin-polarised): 51 s on 16 vCPUs (Intel Xeon)."]}}